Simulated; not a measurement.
{"formula": "VRhAl5", "space_group": "P4/mmm", "property": "magnetic ground state among collinear orders", "method": {"name": "r²SCAN", "program": "dft", "known_error": "On metals of V to Ni other than oxides and halides in our tests, it told rightly whether a magnet has a net moment or is an antiferromagnet in 82 of 96, made strong magnets' net moments 14% too large on average, and gave moments to 13 of 22 that have no magnetic order. Its competing phases and elements may have used any of our builds. Put on one zero, their energies agreed within 0.13 meV per atom in nine of ten, but about one magnetic run in fifty ended in another state."}, "notes": ["The moments are spins alone, and a site's is that within a sphere whose radius is about 0.4 of its atom's shortest bond.", "The polarisation is averaged over about 0.1 eV.", "Moments that are too large can reverse the polarisation's sign, as they do in iron.", "In our tests r²SCAN made most magnetic metals' net moments too large, a few by over half. A weak moment can be several times too large, and even a large one may not be real."], "caution": "Some of these results are doubtful; see the notes after them.", "values": {"magnetic_order": "ferromagnetic", "kind_of_order_is_decided_in_this_method": false, "net_moment_μB_per_formula_unit": 1.98, "magnetisation_T": 0.21, "site_moments_μB": {"V": 1.86}, "spin_polarisation_at_fermi_level_percent": 21, "list_of_orders": [{"order": "parallel spins", "energy_meV_per_magnetic_atom": 0}, {"order": "spins opposed in none of the V–V pairs at 4.15 Å and all at 6.36 Å", "energy_meV_per_magnetic_atom": 21}, {"order": "spins opposed in none of the V–V pairs at 4.15 Å and half at 6.36 Å", "energy_meV_per_magnetic_atom": 26}, {"order": "spins opposed in all of the V–V pairs at 4.15 Å and none at 6.36 Å", "energy_meV_per_magnetic_atom": 51}]}, "structure": {"cell": {"a": 4.152, "c": 6.364}, "sites": [["V", "1a", 0, 0, 0], ["Rh", "1b", 0, 0, 0.5], ["Al", "1c", 0.5, 0.5, 0], ["Al", "4i", 0, 0.5, 0.2831]], "relaxed_in": "r²SCAN", "starting_structure": "a calculated one from the Alexandria database"}, "ground_state": {"method": "r²SCAN", "program": "dft", "energy_above_hull_meV_per_atom": 73}, "notes_on_the_results": {"notes": ["By their coarse meshes of k-points, the list's energies can be several meV off.", "The magnetic order is undecided, since the lowest states are too close to rank with confidence. One of them has opposed spins and no net moment, and the values are for another.", "This is the lowest state found from eight collinear starts. The list's distances and energies, per V, are from rougher runs with fewer k-points, on the structure relaxed from parallel spins. With the two compared states relaxed and with the full k-points, the best other state lies 3.0 meV per V higher. The list leaves out further states, from +106 up."]}}